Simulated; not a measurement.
{"formula": "C10H10BiBr5N2", "space_group": "P-1", "property": "relaxed structure and formation energy", "method": {"name": "r²SCAN+rVV10", "program": "our DFT code", "known_error": "On molecular and organic crystals with hydrogen in our tests, none with a Hubbard U, it put 14 formation energies 0.1 eV per atom below their measured enthalpies, and made volumes 5% too small, on average. Its competing phases and elements may have used any of our builds. Put on one zero, their energies agreed within 0.13 meV per atom in nine of ten, but about one magnetic run in fifty ended in another state."}, "notes": ["The values with spin–orbit coupling rest on a further run, with no atom moved. All the others leave it out. In our tests on six compounds, our DFT code and VASP differed by 0.01 eV per atom on average in the coupling's effect on the formation energy.", "The hull is built from a list of measured and predicted phases of these elements, in the same method. Most of those were relaxed by a learned potential and then loosely by DFT, which in a few left the potential's cell as it was.", "Without spin–orbit coupling, which lowers free atoms of Tl, Pb, Bi and Po, the cohesive energy is too high.", "The formation energy leaves out zero-point energy, which matters with so much hydrogen, and in our tests those of compounds rich in N–H bonds lay 0.06 to 0.19 eV per atom below their measured enthalpies.", "The cohesive energy is relative to free atoms, and not to free molecules.", "An organic compound can lie far above the hull and still keep, since its bonds change only over high barriers.", "The groups are judged by their atoms' distances, and leave out bonds to metals.", "A label such as N1 counts that element's sites, in the structure's order.", "Our list of phases has no other structure of this formula, so none was compared."], "caution": "Some of these results are doubtful; see the notes after them.", "values": {"formation_energy_eV_per_atom": -0.235, "energy_above_hull_meV_per_atom": 162, "cohesive_energy_eV_per_atom": 4.52, "band_gap_eV": 1.66, "gap_is_direct": false, "least_direct_gap_eV": 1.69, "density_g_per_cm3": 3.07, "volume_Å3_per_atom": 14.79, "magnetic_order": "none", "formation_energy_with_spin_orbit_eV_per_atom": -0.221, "band_gap_with_spin_orbit_eV": 1.57, "least_direct_gap_with_spin_orbit_eV": 1.59, "covalent_groups_of_non_metals_per_formula_unit": {"C10H10N2": 1}, "dimensions_of_bonding": 0, "is_polar": false, "nearest_neighbours_Å": {"N–H": 1.03, "H–C": 1.08, "C–C": 1.37, "H–Br": 2.6, "Bi–Br": 2.75}, "neighbours": {"N1 and N2": "1 H at 1.03 Å and 2 C at 1.34 Å (C–N–C 123°)", "H1, H2, H3, H4, H5, H7, H9 and H10": "1 C at 1.08 Å", "H6 and H8": "1 N at 1.03 Å, facing 1 Br at 2.60 to 2.61 Å (N–H···Br 132 to 135°)", "Bi": "6 Br at 2.75 to 3.05 Å [BiBr₆ octahedron, uneven bonds, angles 85 to 96°]", "C1, C6, C8 and C10": "1 H at 1.08 Å, 1 N at 1.34 Å and 1 C at 1.37 to 1.38 Å (N–C–C 120°)", "C2 and C5": "3 C at 1.40 to 1.48 Å", "C3, C4, C7 and C9": "1 H at 1.08 Å and 2 C at 1.37 to 1.40 Å (C–C–C 120°)", "Br1, Br3 and Br5": "1 H at 2.60 to 2.71 Å (bonded to another atom) and 1 Bi at 2.77 to 2.91 Å", "Br2": "3 H (1 at 2.78, 1 at 2.80 and 1 at 2.81 Å) (bonded to other atoms) and 2 Bi at 3.00 and 3.05 Å (Bi–Br–Bi 95°)", "Br4": "1 Bi at 2.75 Å"}, "lowest_mixture_of_other_formulas": [{"formula": "NH4Br", "space_group": "P-43m", "share_of_atoms": 0.429, "formation_energy_eV_per_atom": -0.6, "structure_is_from": "the Materials Project"}, {"formula": "C", "share_of_atoms": 0.339}, {"formula": "BiBr3", "space_group": "C2/m", "share_of_atoms": 0.143, "formation_energy_eV_per_atom": -0.814, "structure_is_from": "the Materials Project"}, {"formula": "CH4", "space_group": "I-43m", "share_of_atoms": 0.089, "formation_energy_eV_per_atom": -0.258, "structure_is_from": "the Materials Project"}], "energy_above_that_mixture_meV_per_atom": 162}, "structure": {"cell": {"a": 8.44, "b": 10.18, "c": 11.13, "alpha": 113.22, "beta": 101.46, "gamma": 99.74}, "sites": [["N", "2i", 0.1501, 0.2307, 0.4442], ["N", "2i", 0.2698, 0.3633, 0.1288], ["H", "2i", 0.0537, 0.954, 0.6339], ["H", "2i", 0.0831, 0.691, 0.7894], ["H", "2i", 0.0759, 0.1744, 0.0631], ["H", "2i", 0.2131, 0.8188, 0.4876], ["H", "2i", 0.2117, 0.5725, 0.6812], ["H", "2i", 0.2149, 0.1705, 0.3842], ["H", "2i", 0.3229, 0.7086, 0.355], ["H", "2i", 0.3349, 0.3042, 0.0686], ["H", "2i", 0.35, 0.4184, 0.5259], ["H", "2i", 0.4607, 0.5553, 0.1986], ["Bi", "2i", 0.4336, 0.9346, 0.1565], ["C", "2i", 0.0036, 0.8377, 0.562], ["C", "2i", 0.0159, 0.6089, 0.3883], ["C", "2i", 0.0365, 0.3703, 0.2137], ["C", "2i", 0.0894, 0.7593, 0.4789], ["C", "2i", 0.1052, 0.523, 0.2978], ["C", "2i", 0.1216, 0.2923, 0.1299], ["C", "2i", 0.1449, 0.4575, 0.6138], ["C", "2i", 0.2257, 0.3745, 0.5291], ["C", "2i", 0.261, 0.5916, 0.2936], ["C", "2i", 0.3411, 0.5089, 0.2075], ["Br", "2i", 0.1331, 0.8756, 0.216], ["Br", "2i", 0.2565, 0.9943, 0.9241], ["Br", "2i", 0.3688, 0.6368, 0.965], ["Br", "2i", 0.3781, 0.1217, 0.6468], ["Br", "2i", 0.5021, 0.2474, 0.3434]], "relaxed_in": "r²SCAN+rVV10", "before_relaxation": {"source": "a measured one from the Crystallography Open Database", "space_group": "P-1", "cell": {"a": 8.543, "b": 10.191, "c": 11.344, "alpha": 113.61, "beta": 100.66, "gamma": 99.41}, "sites": [["N", "2i", 0.1509, 0.2308, 0.4493], ["N", "2i", 0.2655, 0.3625, 0.1272], ["H", "2i", 0.0505, 0.9317, 0.6224], ["H", "2i", 0.0671, 0.6757, 0.7922], ["H", "2i", 0.0733, 0.1933, 0.071], ["H", "2i", 0.1915, 0.7981, 0.4846], ["H", "2i", 0.1992, 0.5528, 0.6807], ["H", "2i", 0.2042, 0.1797, 0.399], ["H", "2i", 0.3084, 0.6838, 0.347], ["H", "2i", 0.3157, 0.3126, 0.073], ["H", "2i", 0.3306, 0.4175, 0.5368], ["H", "2i", 0.44, 0.5471, 0.2061], ["Bi", "2i", 0.4379, 0.9389, 0.1582], ["C", "2i", 0.0006, 0.8334, 0.5604], ["C", "2i", 0.0124, 0.6087, 0.3844], ["C", "2i", 0.0361, 0.3721, 0.209], ["C", "2i", 0.084, 0.7533, 0.4775], ["C", "2i", 0.1018, 0.5215, 0.2944], ["C", "2i", 0.1187, 0.2941, 0.1271], ["C", "2i", 0.1466, 0.4546, 0.6197], ["C", "2i", 0.2253, 0.374, 0.5353], ["C", "2i", 0.2575, 0.584, 0.2905], ["C", "2i", 0.3362, 0.5032, 0.207], ["Br", "2i", 0.1438, 0.8832, 0.2181], ["Br", "2i", 0.2591, 0.9933, 0.9257], ["Br", "2i", 0.3771, 0.6439, 0.9725], ["Br", "2i", 0.384, 0.1172, 0.6514], ["Br", "2i", 0.4994, 0.251, 0.3432]]}}, "measured": ["Measured at 298 K: a = 8.543 Å, b = 10.191 Å, c = 11.344 Å, α = 113.61°, β = 100.66° and γ = 99.41° (Acta Crystallographica E, 2006; COD 2209363). The relaxed volume is 3.5% smaller. In the measured cell, the relaxed fractional coordinates put every atom but H within 0.11 Å of its measured place, and every H within 0.25 Å. A measured place of H is often rough, above all where it was found with X-rays, which hardly see H and put it too near the atom that it is bonded to."], "notes_on_the_results": {"notes": ["DFT reaches this structure both by itself and after a learned potential has taken the relaxation's first steps. No distortion of lower symmetry was looked for, except any that an order of spins or orbitals brings, so the crystal may be unstable against one.", "Through its 6 Br, Bi shares an edge with 1 Bi. That count leaves out N and C.", "The strongest bonds, judged by their lengths, form separate C₁₀H₁₀N₂ and Bi₂Br₁₀ groups, and the shortest contact between those is H–Br at 2.60 Å. Between atoms other than H it is N–Br at 3.31 Å.", "The formation energy is relative to N₂ molecules, H₂ molecules, rhombohedral Bi, graphite and solid Br₂.", "No moments survive from a start with parallel spins.", "The band gap is indirect, from the zone-boundary point k = (0.5, −0.5, 0) to the zone-boundary point k = (0.5, −0.5, 0.5). The least direct gap lies at the zone-boundary point k = (0.5, −0.5, 0.5). Here k is in the reciprocal axes of the conventional cell.", "In our tests on crystals of molecules, so narrow a gap in r²SCAN+rVV10 was typically 25 to 40% narrower than HSE06's, which may itself be too narrow."]}, "run_times": {"relaxation_and_ground_state": ["The learned potential PET-MAD, first guess at the structure, which DFT may not use (56 atoms): 50 s on 4 vCPUs (AMD EPYC).", "Our DFT code, r²SCAN+rVV10 single point, 3 runs (56 atoms, 12 k-points): from 8 s to 23 s (spin-polarised) on 16 vCPUs, summing to 45 s.", "Our DFT code, r²SCAN+rVV10 relaxation, 4 runs (56 atoms): from 14 s (12 k-points, 5 steps) to 39 s (12 k-points, 12 steps) on 16 vCPUs (AMD EPYC), summing to 1.8 min.", "Our DFT code, r²SCAN+rVV10 single point with band energies, 3 runs (56 atoms, 12 k-points): from 15 s (bands at 15 k-points) to 29 s (bands at 61 k-points) on 16 vCPUs (AMD EPYC), summing to 71 s.", "Our DFT code, r²SCAN+rVV10+SOC single point with band energies (56 atoms, 12 k-points, bands at 15 k-points): 43 s on 16 vCPUs (AMD EPYC).", "Together these used 74 vCPU-minutes."]}}